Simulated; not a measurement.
{"formula": "Zn2Ga7Al2", "space_group": "C2/m", "property": "Bader charges", "method": {"name": "r²SCAN, with Bader's analysis of the density", "program": "our DFT code", "known_error": "In our tests on over 100 crystals, our DFT code's and VASP's mean charges of an element differed by 0.01 e in the median, and by about 0.3 e at most, in perchlorates, where our DFT code's match a calculation with all the electrons."}, "notes": ["Sites are numbered by element in the order of the structure's list, and are given only where an element's atoms differ by 0.05 e or more.", "A Bader charge is not an oxidation state: in a salt it's usually smaller, and in an alloy it also counts how the atoms share the space.", "Our own script averages the atoms' charges, and gives any maximum of the density on a bond between two like atoms of a non-metal or metalloid to those atoms.", "Electrons between the atoms, as in an electride, count as an atom's unless the density has a maximum there."], "caution": "The crystal's structure or ground state is in some doubt; see the notes after the results.", "structure": {"cell": {"a": 8.825, "b": 10.418, "c": 4.688, "beta": 114.83}, "sites": [["Zn", "4i", 0.158, 0, 0.6043], ["Ga", "2a", 0, 0, 0], ["Ga", "4i", 0.3427, 0, 0.2667], ["Ga", "8j", 0.166, 0.3005, 0.1495], ["Al", "4h", 0, 0.2491, 0.5]], "relaxed_in": "r²SCAN", "starting_structure": "a calculated one from the Alexandria database"}, "values": {"mean_charges_e": {"Zn": -0.12, "Ga": -0.22, "Al": 0.89}, "charges_of_unlike_sites_e": {"Ga1": 0.03, "Ga2": -0.04, "Ga3": -0.37}, "mean_basin_volumes_Å3": {"Zn": 15.9, "Ga": 19.6, "Al": 13.2}}, "ground_state": {"method": "r²SCAN", "program": "our DFT code", "energy_above_hull_meV_per_atom": 125, "magnetic_order": "none"}, "notes_on_the_results": {"notes": ["The remaining notes are on the crystal's structure and ground state.", "Started from a learned potential's guess instead, DFT relaxes the crystal into another form, with space group C2/m and 18.12 Å³ per atom, which is 6 meV per atom lower, and which the energy above the hull doesn't count."]}, "run_times": {"this_property": ["Our DFT code, r²SCAN single point with Bader charges (11 atoms, 480 k-points): 20 s on 16 vCPUs (Intel Xeon)."]}}